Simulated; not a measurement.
{"formula": "Sr3Ga2O6", "space_group": "I4/mmm", "property": "refractive index and optical absorption", "method": {"name": "r²SCAN by independent particles, moved to HSE06's gap, without excitons, local fields, phonons or spin–orbit coupling", "program": "dft", "known_error": "In our tests on 54 crystals with direct gaps over 1.2 eV, it missed the refractive index measured below the gap by 3% on average, while Abbe numbers were about a quarter too high, and absorption near the edge was often only half the measured."}, "notes": ["The onsets share the error of HSE06's gap. In our tests on 31 oxides and halides of Zn, Cd, Ga, In, Ge, Sn or Sb, HSE06's gap was nearly always narrower than the measured one, by 0.55 eV on average.", "The remaining notes are on the crystal's structure and ground state.", "The gap in r²SCAN is typically 20 to 30% too narrow, by our tests."], "caution": "Some of these results are doubtful; see the notes after them.", "values": {"refractive_index_at_long_wavelengths": 1.89, "electronic_permittivity": 3.56, "refractive_index_at_589_nm": 1.93, "refractive_index_at_589_nm_by_polarisation": {"across c": 1.94, "along c": 1.89}, "birefringence_at_long_wavelengths": 0.039, "birefringence_at_589_nm": 0.05, "abbe_number": 28, "onset_of_direct_absorption_at_1_per_μm_eV": 3.58, "onset_above_band_gap_eV": 0.72, "onset_of_direct_absorption_at_10_per_μm_eV": 5.25, "direct_absorption_at_589_nm_per_μm": 0, "efficiency_of_an_ideal_solar_cell_0.5_μm_thick_by_direct_absorption_percent": 0.7}, "structure": {"cell": {"a": 3.851, "c": 20.17}, "sites": [["Sr", "2a", 0, 0, 0], ["Sr", "4e", 0, 0, 0.1817], ["Ga", "4e", 0, 0, 0.3961], ["O", "4e", 0, 0, 0.3037], ["O", "8g", 0, 0.5, 0.0845]], "relaxed_in": "r²SCAN", "starting_structure": "a calculated one from the Open Quantum Materials Database"}, "ground_state": {"method": "r²SCAN", "program": "dft", "energy_above_hull_meV_per_atom": 16, "magnetic_order": "none"}, "notes_on_the_results": {"notes": ["Every transition is moved up by 1.03 eV, which makes the least direct gap 3.57 eV, as in HSE06. The band gap in HSE06 is 2.85 eV, and without phonons nothing is absorbed between the two.", "The transition across r²SCAN's least direct gap, at Γ, is allowed: its Kane energy 2|p|²/m is 2.9 eV, as a mean over polarisations (4.3 across c and 0.00 along c). That is summed over the 2 transitions within about 0.03 eV of the lowest.", "Some polarisation reaches 1 per μm at 3.57 eV, and at 3.99 eV all of them do, a spread of 0.42 eV. By axis, it is first reached at 3.57 eV across c and 3.99 eV along c.", "Up to 11 eV, the mean ε₂, smoothed, has peaks of 0.73 at 4.2 eV, 4.4 at 9.1 eV and 4.0 at 10.5 eV.", "Sunlight (AM1.5G) offers 2.7 mA/cm² above the band gap of 2.85 eV, of which a film 500 nm thick on a mirror, with no reflection at its front, absorbs 0.3. With only the radiative loss of a perfect absorber with that gap, a film's efficiency would be 0.7%. That counts only direct absorption. With so indirect a gap a real film also absorbs with a phonon's help, as silicon does, and could be far more efficient."]}, "run_times": {"this_property": ["HSE06 single point with band energies (11 atoms, 72 k-points, bands at 1 k-point): 28 s on 16 vCPUs (AMD EPYC).", "r²SCAN single point with independent-particle optics, 2 runs (11 atoms, 100 k-points): 12 s (1 k-point for the optics, 33 empty bands) and 2.5 min (48 empty bands) on 4 vCPUs (Intel Xeon).", "Together these used 18 vCPU-minutes."]}}